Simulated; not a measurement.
{"formula": "AgPuF5", "space_group": "C2/c", "property": "electric field gradients and quadrupole couplings", "method": {"name": "r²SCAN+U (U = 1 eV on Pu)", "program": "dft", "known_error": "In our tests on 74 crystals, none a known magnet or with a U, 83 quadrupole couplings lay typically 10% from the measured ones, but small ones can be far off, and in four salts with nearly degenerate d orbitals Fe's Mössbauer splittings were mostly 1.6 to 3 times too large."}, "notes": ["The gradients are for atoms at rest. Vzz is the tensor's principal value of largest size. A site's number counts its element's sites in the structure's order.", "Spin–orbit coupling is left out, which can move the gradients at and beside Pu. In our tests it moved some heavy elements' by next to nothing, and Bi's in Bi₂Se₃ by over half.", "The gradients are those of the magnetic state, whose order, uneven filling of the orbitals or slight distortion can give a site a gradient or an asymmetry that the structure's symmetry forbids. Where it makes a site's atoms differ, the largest is given.", "The remaining notes are on the crystal's structure and ground state.", "r²SCAN+U can choose the wrong magnetic order, or give one to a crystal that really has none."], "caution": "Some of these results are doubtful; see the notes after them.", "structure": {"cell": {"a": 6.502, "b": 7.272, "c": 8.525, "beta": 93.46}, "sites": [["Ag", "4e", 0, 0.4923, 0.25], ["Pu", "4a", 0, 0, 0], ["F", "4e", 0, 0.8871, 0.25], ["F", "8f", -0.146, 0.2132, 0.3648], ["F", "8f", 0.1917, 0.5904, 1.044]], "relaxed_in": "r²SCAN+U (U = 1 eV on Pu)", "starting_structure": "a calculated one from the Alexandria database"}, "values": {"sites": {"Ag": {"Vzz_1e21_V_per_m2": 9.73, "asymmetry": 0.65, "Vzz_axis": "at 86° to its shortest bond (to F)"}, "Pu": {"Vzz_1e21_V_per_m2": null}, "F1": {"Vzz_1e21_V_per_m2": 5.96, "asymmetry": 0.44}, "F2": {"Vzz_1e21_V_per_m2": 5.32, "asymmetry": 0.52}, "F3": {"Vzz_1e21_V_per_m2": -4.67, "asymmetry": 0.98}}}, "ground_state": {"method": "r²SCAN+U", "program": "dft", "energy_above_hull_meV_per_atom": 104, "magnetic_order": "ferromagnetic", "kind_of_order_is_decided_in_this_method": false}, "notes_on_the_results": {"notes": ["In 10²¹ V/m², Vzz comes out as +61.2 (asymmetry 0.60) at Pu. That isn't given as a value, since the f shell may be partly filled, and this calculation can't be relied on for which of its orbitals are filled.", "By Löwdin's projections, Ag's d orbitals hold 9.93 electrons, and dxy + dx²−y² − (dxz + dyz)/2 − dz² is 0.00, with z along the axis of Vzz. These counts move charge from anions to cations, so they compare only between sites with like neighbours, and to about 0.03 electron. A positive imbalance makes Vzz more positive, but uneven p orbitals, which aren't counted, often outweigh it.", "Where the asymmetry is near 1, Vzz's sign and axis say little.", "The remaining notes are on the crystal's structure and ground state.", "The crystal's relaxation moved far from the starting structure.", "The ground state's moments on plutonium are the spins alone, without the orbital moments that spin–orbit coupling brings. The real moments on plutonium, and their order, may be quite different, or they may vanish.", "The magnetic order is undecided, since the lowest states are too close to rank with confidence.", "The electrons with a U may settle in several states, and this is the lowest that a search found in this cell."]}, "run_times": {"this_property": ["r²SCAN+U single point with electric field gradients (14 atoms, 240 k-points, spin-polarised): 70 s on 16 vCPUs (Intel Xeon).", "r²SCAN+U single point (14 atoms, 240 k-points, spin-polarised): 57 s on 16 vCPUs (Intel Xeon).", "Together these used 34 vCPU-minutes."]}}